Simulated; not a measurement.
{"series": "On β-ZrF₄(100), a reagent hands one OCH₃ to one Zr atom, and leaves with one of the surface's halogen atoms", "what_changes": "the reagent", "about": "These values are gathered from the members' own records, and the series may have further members that aren't given here. A pair of members is compared in the methods that have both. The methods disagree on it if two put it in opposite orders, each by more than any stated margin, and it's otherwise too close to tell if one is within that margin. Signs are counted likewise. A percentage is null where the mean size is within the margin. Agreement between methods doesn't show that they're right.", "quantities": [{"quantity": "the largest rise on the whole way from the reactants to the products, any desorption included, in eV", "methods_and_checks": ["A model of a step in thermal atomic layer etching. Materials and reagents are varied systematically, so this pair needn't be a known or workable etch. A star marks what is bound to the surface. Each gas is the one written molecule, though some would condense or form dimers, as those of Al and Ga do strongly. Plane-wave PAW DFT on slabs in the DFT code, with no zero-point terms. A learned potential proposed the structures, r²SCAN+rVV10 converged them, and any other method is a single point on those. This sort missed our check against the temperatures at which chlorosilanes begin to exchange Cl for F on fluoride powders, which tests only an order. Over 14 cases, the path's highest point over the free reagent in r²SCAN+rVV10 put 16 of 22 like pairs (73%) in the measured order, where the mark was 75% and chance gives 50%. No other reagent or sort of surface was tested. Si(CH₃)₄, which doesn't react, lay above SiCl₄ on 5 of the 5 fluorides that have both values, where the mark was 5 of 6. No single step's measured barrier was found. RPBE has no dispersion term, so can put a state that dispersion binds, as it does a large adsorbed molecule, far too high. The methods' agreement is therefore also counted without it. A search with twice the effort and another seed led DFT to a highest saddle or a product over 0.1 eV lower in 8 of 28 repeated cases (by up to 1.19 eV), and to another sort of outcome in 3. On bare oxides alone, it found a lower one in 4 of 7. "], "members": [{"member": "Al(CH₃)₂(OCH₃)", "note": "F* + Al(CH₃)₂(OCH₃) → OCH₃* + AlF(CH₃)₂. Al goes to a terminal F of the same Zr atom. The Al–F bond is already made at the path's start, and its forming may have a barrier. In r²SCAN+rVV10 this path's own products lie 1.4 eV above the saddle. In r²SCAN+rVV10 it is the leaving molecule's desorption (with any later settling of the surface), after the exchange, from the most strongly bound state that a separate search found, into which no path was calculated. Along the path alone it's 1.89 eV. Its own record lists a doubt.", "r²SCAN+rVV10": 2.11, "HSE06-D3(BJ)": 2.0, "rev-vdW-DF2": 1.69, "RPBE": 0.68, "ωB97M-V": 2.05}, {"member": "CH₃OH", "note": "F* + CH₃OH → OCH₃* + HF. H goes to a terminal F of the same Zr atom. In r²SCAN+rVV10 this path's own products lie 0.3 eV above the saddle. Its own record lists a doubt.", "r²SCAN+rVV10": 1.51, "HSE06-D3(BJ)": 1.31, "rev-vdW-DF2": 1.24, "RPBE": 0.99, "ωB97M-V": 1.49}], "agreement": {"margin": 0.03, "all methods but RPBE": {"on_each_member's_sign": {"agree": 2, "disagree": 0}, "on_each_pair's_order": {"agree": 1, "disagree": 0}}, "all methods": {"on_each_member's_sign": {"agree": 2, "disagree": 0}, "on_each_pair's_order": {"agree": 0, "disagree": 1}}, "HSE06-D3(BJ) against r²SCAN+rVV10": {"on_each_member's_sign": {"agree": 2, "disagree": 0}, "on_each_pair's_order": {"agree": 1, "disagree": 0}, "mean_difference": -0.155, "mean_absolute_difference_as_percent_of_the_mean_size": 8.6, "mean_absolute_difference_in_changes_between_members_as_percent_of_their_mean_size": 15.0}, "rev-vdW-DF2 against r²SCAN+rVV10": {"on_each_member's_sign": {"agree": 2, "disagree": 0}, "on_each_pair's_order": {"agree": 1, "disagree": 0}, "mean_difference": -0.345, "mean_absolute_difference_as_percent_of_the_mean_size": 19.1, "mean_absolute_difference_in_changes_between_members_as_percent_of_their_mean_size": 25.0}, "ωB97M-V against r²SCAN+rVV10": {"on_each_member's_sign": {"agree": 2, "disagree": 0}, "on_each_pair's_order": {"agree": 1, "disagree": 0}, "mean_difference": -0.04, "mean_absolute_difference_as_percent_of_the_mean_size": 2.2, "mean_absolute_difference_in_changes_between_members_as_percent_of_their_mean_size": 6.7}, "RPBE against r²SCAN+rVV10": {"on_each_member's_sign": {"agree": 2, "disagree": 0}, "on_each_pair's_order": {"agree": 0, "disagree": 1}, "mean_difference": -0.975, "mean_absolute_difference_as_percent_of_the_mean_size": 53.9, "mean_absolute_difference_in_changes_between_members_as_percent_of_their_mean_size": 151.7}}}, {"quantity": "the adsorption energy, in eV", "methods_and_checks": ["A model of a step in thermal atomic layer etching. Materials and reagents are varied systematically, so this pair needn't be a known or workable etch. A star marks what is bound to the surface. Each gas is the one written molecule, though some would condense or form dimers, as those of Al and Ga do strongly. Plane-wave PAW DFT on slabs in the DFT code, with no zero-point terms. A learned potential proposed the structures, r²SCAN+rVV10 converged them, and any other method is a single point on those. This sort missed our check against the temperatures at which chlorosilanes begin to exchange Cl for F on fluoride powders, which tests only an order. Over 14 cases, the path's highest point over the free reagent in r²SCAN+rVV10 put 16 of 22 like pairs (73%) in the measured order, where the mark was 75% and chance gives 50%. No other reagent or sort of surface was tested. Si(CH₃)₄, which doesn't react, lay above SiCl₄ on 5 of the 5 fluorides that have both values, where the mark was 5 of 6. No single step's measured barrier was found. RPBE has no dispersion term, so can put a state that dispersion binds, as it does a large adsorbed molecule, far too high. The methods' agreement is therefore also counted without it. A search with twice the effort and another seed led DFT to a highest saddle or a product over 0.1 eV lower in 8 of 28 repeated cases (by up to 1.19 eV), and to another sort of outcome in 3. On bare oxides alone, it found a lower one in 4 of 7. "], "members": [{"member": "Al(CH₃)₂(OCH₃)", "note": "F* + Al(CH₃)₂(OCH₃) → OCH₃* + AlF(CH₃)₂. The gas is bound as an adduct, by its Al to the surface's F. Its own record lists a doubt.", "r²SCAN+rVV10": -2.47, "HSE06-D3(BJ)": -2.36, "rev-vdW-DF2": -2.1, "RPBE": -1.05, "ωB97M-V": -2.43}, {"member": "CH₃OH", "note": "F* + CH₃OH → OCH₃* + HF. Its own record lists a doubt.", "r²SCAN+rVV10": -1.55, "HSE06-D3(BJ)": -1.42, "rev-vdW-DF2": -1.31, "RPBE": -0.52, "ωB97M-V": -1.55}], "agreement": {"margin": 0.03, "all methods but RPBE": {"on_each_member's_sign": {"agree": 2, "disagree": 0}, "on_each_pair's_order": {"agree": 1, "disagree": 0}}, "all methods": {"on_each_member's_sign": {"agree": 2, "disagree": 0}, "on_each_pair's_order": {"agree": 1, "disagree": 0}}, "HSE06-D3(BJ) against r²SCAN+rVV10": {"on_each_member's_sign": {"agree": 2, "disagree": 0}, "on_each_pair's_order": {"agree": 1, "disagree": 0}, "mean_difference": 0.12, "mean_absolute_difference_as_percent_of_the_mean_size": 6.0, "mean_absolute_difference_in_changes_between_members_as_percent_of_their_mean_size": 2.2}, "rev-vdW-DF2 against r²SCAN+rVV10": {"on_each_member's_sign": {"agree": 2, "disagree": 0}, "on_each_pair's_order": {"agree": 1, "disagree": 0}, "mean_difference": 0.305, "mean_absolute_difference_as_percent_of_the_mean_size": 15.2, "mean_absolute_difference_in_changes_between_members_as_percent_of_their_mean_size": 14.1}, "ωB97M-V against r²SCAN+rVV10": {"on_each_member's_sign": {"agree": 2, "disagree": 0}, "on_each_pair's_order": {"agree": 1, "disagree": 0}, "mean_difference": 0.02, "mean_absolute_difference_as_percent_of_the_mean_size": 1.0, "mean_absolute_difference_in_changes_between_members_as_percent_of_their_mean_size": 4.3}, "RPBE against r²SCAN+rVV10": {"on_each_member's_sign": {"agree": 2, "disagree": 0}, "on_each_pair's_order": {"agree": 1, "disagree": 0}, "mean_difference": 1.23, "mean_absolute_difference_as_percent_of_the_mean_size": 60.9, "mean_absolute_difference_in_changes_between_members_as_percent_of_their_mean_size": 42.4}}}, {"quantity": "the reaction energy, in eV", "methods_and_checks": ["A model of a step in thermal atomic layer etching. Materials and reagents are varied systematically, so this pair needn't be a known or workable etch. A star marks what is bound to the surface. Each gas is the one written molecule, though some would condense or form dimers, as those of Al and Ga do strongly. Plane-wave PAW DFT on slabs in the DFT code, with no zero-point terms. A learned potential proposed the structures, r²SCAN+rVV10 converged them, and any other method is a single point on those. This sort missed our check against the temperatures at which chlorosilanes begin to exchange Cl for F on fluoride powders, which tests only an order. Over 14 cases, the path's highest point over the free reagent in r²SCAN+rVV10 put 16 of 22 like pairs (73%) in the measured order, where the mark was 75% and chance gives 50%. No other reagent or sort of surface was tested. Si(CH₃)₄, which doesn't react, lay above SiCl₄ on 5 of the 5 fluorides that have both values, where the mark was 5 of 6. No single step's measured barrier was found. RPBE has no dispersion term, so can put a state that dispersion binds, as it does a large adsorbed molecule, far too high. The methods' agreement is therefore also counted without it. A search with twice the effort and another seed led DFT to a highest saddle or a product over 0.1 eV lower in 8 of 28 repeated cases (by up to 1.19 eV), and to another sort of outcome in 3. On bare oxides alone, it found a lower one in 4 of 7. "], "members": [{"member": "Al(CH₃)₂(OCH₃)", "note": "F* + Al(CH₃)₂(OCH₃) → OCH₃* + AlF(CH₃)₂. Its own record lists a doubt.", "r²SCAN+rVV10": -0.65, "HSE06-D3(BJ)": -0.68, "rev-vdW-DF2": -0.65, "RPBE": -0.5, "ωB97M-V": -0.65}, {"member": "CH₃OH", "note": "F* + CH₃OH → OCH₃* + HF. Its own record lists a doubt.", "r²SCAN+rVV10": -0.05, "HSE06-D3(BJ)": -0.11, "rev-vdW-DF2": -0.07, "RPBE": 0.14, "ωB97M-V": -0.06}], "agreement": {"margin": 0.03, "all methods but RPBE": {"on_each_member's_sign": {"agree": 2, "disagree": 0}, "on_each_pair's_order": {"agree": 1, "disagree": 0}}, "all methods": {"on_each_member's_sign": {"agree": 1, "disagree": 1}, "on_each_pair's_order": {"agree": 1, "disagree": 0}}, "HSE06-D3(BJ) against r²SCAN+rVV10": {"on_each_member's_sign": {"agree": 2, "disagree": 0}, "on_each_pair's_order": {"agree": 1, "disagree": 0}, "mean_difference": -0.045, "mean_absolute_difference_as_percent_of_the_mean_size": 12.9, "mean_absolute_difference_in_changes_between_members_as_percent_of_their_mean_size": 5.0}, "rev-vdW-DF2 against r²SCAN+rVV10": {"on_each_member's_sign": {"agree": 2, "disagree": 0}, "on_each_pair's_order": {"agree": 1, "disagree": 0}, "mean_difference": -0.01, "mean_absolute_difference_as_percent_of_the_mean_size": 2.9, "mean_absolute_difference_in_changes_between_members_as_percent_of_their_mean_size": 3.3}, "ωB97M-V against r²SCAN+rVV10": {"on_each_member's_sign": {"agree": 2, "disagree": 0}, "on_each_pair's_order": {"agree": 1, "disagree": 0}, "mean_difference": -0.005, "mean_absolute_difference_as_percent_of_the_mean_size": 1.4, "mean_absolute_difference_in_changes_between_members_as_percent_of_their_mean_size": 1.7}, "RPBE against r²SCAN+rVV10": {"on_each_member's_sign": {"agree": 1, "disagree": 1}, "on_each_pair's_order": {"agree": 1, "disagree": 0}, "mean_difference": 0.17, "mean_absolute_difference_as_percent_of_the_mean_size": 48.6, "mean_absolute_difference_in_changes_between_members_as_percent_of_their_mean_size": 6.7}}}]}